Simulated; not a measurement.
{"formula": "Na6PdP2", "space_group": "R-3m", "property": "refractive index and optical absorption", "method": {"name": "r²SCAN by independent particles, moved to HSE06's gap, without excitons, local fields, phonons or spin–orbit coupling", "program": "dft", "known_error": "In our tests on 54 crystals with direct gaps over 1.2 eV, it missed the refractive index measured below the gap by 3% on average, while Abbe numbers were about a quarter too high, and absorption near the edge was often only half the measured."}, "notes": ["The onsets share the error of HSE06's gap. In our tests on nine compounds of Pd, Pt or Ir without moments, none an oxide, fluoride or chloride, HSE06 missed the measured gap by 0.3 eV on average, either way."], "values": {"refractive_index_at_long_wavelengths": 2.78, "electronic_permittivity": 7.77, "refractive_index_at_589_nm": 3.48, "refractive_index_at_589_nm_by_polarisation": {"across c": 3.02, "along c": 4.4}, "birefringence_at_long_wavelengths": 0.535, "birefringence_at_589_nm": 1.387, "abbe_number": null, "onset_of_direct_absorption_at_1_per_μm_eV": 1.26, "onset_above_band_gap_eV": 0.42, "onset_of_direct_absorption_at_10_per_μm_eV": 1.92, "direct_absorption_at_589_nm_per_μm": 17, "efficiency_of_an_ideal_solar_cell_0.5_μm_thick_by_direct_absorption_percent": 19.5}, "structure": {"cell": {"a": 4.929, "c": 27.424}, "sites": [["Na", "6c", 0, 0, 0.1914], ["Na", "6c", 0, 0, 0.2984], ["Na", "6c", 0, 0, 0.4177], ["Pd", "3a", 0, 0, 0], ["P", "6c", 0, 0, 0.0875]], "relaxed_in": "r²SCAN", "starting_structure": "a calculated one from the Open Quantum Materials Database"}, "ground_state": {"method": "r²SCAN", "program": "dft", "energy_above_hull_meV_per_atom": 4, "magnetic_order": "none"}, "notes_on_the_results": {"notes": ["Every transition is moved up by 0.27 eV, which makes the least direct gap 0.95 eV, as in HSE06. The band gap in HSE06 is 0.84 eV, and without phonons nothing is absorbed between the two.", "The transition across r²SCAN's least direct gap, at Γ, is forbidden or nearly so: its Kane energy 2|p|²/m is under 0.01 eV. The first transition at that point whose mean Kane energy is 1 eV or more lies 1.01 eV higher.", "Direct absorption that is under 1 per μm, but can still matter in a thick piece, begins at the least direct gap of 0.95 eV.", "Some polarisation reaches 1 per μm at 1.23 eV, and at 1.38 eV all of them do, a spread of 0.15 eV. By axis, it is first reached at 1.23 eV across c and 1.38 eV along c.", "Up to 8 eV, the mean ε₂, smoothed by 0.1 eV, has a peak of 11 at 2.9 eV.", "Light of 589 nm lies above the direct gap, so the index there is the real part of a complex one, which we haven't tested and which can change fast with the wavelength. The mean index doesn't rise from 656 nm to 486, where it is 3.58 and 3.57, so it has no Abbe number.", "The mean indices, the absorption, its onsets and the efficiency are from n and k averaged over the three principal polarisations, whose permittivities are the eigenvalues of the complex tensor. The electronic permittivity is the mean of those eigenvalues in the static limit, and so needn't be the mean index squared. At 589 nm the three polarisations have indices of 3.02, 3.02 and 4.40, and coefficients 4πk/λ of 7.1, 7.1 and 38 per μm. Where the polarisations differ much, a real film or powder can be far from their mean, depending on its grains' size and orientation.", "Sunlight (AM1.5G) offers 52.4 mA/cm² above the band gap of 0.84 eV, of which a film 500 nm thick on a mirror, with no reflection at its front, absorbs 38.6 by direct transitions. With only the radiative loss of a perfect absorber with that gap, a film's efficiency would be 19.5%.", "The remaining notes are on the crystal's structure and ground state.", "At its size, the gap in r²SCAN is typically 20 to 40% too narrow, by our tests, and can be under half the real one."]}, "run_times": {"this_property": ["HSE06 single point with band energies, 2 runs (9 atoms, 100 k-points): 14 s (bands at 1 k-point) and 22 s (bands at 3 k-points) on 16 vCPUs (AMD EPYC).", "r²SCAN single point with independent-particle optics (9 atoms, 196 k-points, 83 bands, k·p interpolation between the k-points): 58 s on 4 vCPUs (Intel Xeon).", "r²SCAN single point with independent-particle optics (9 atoms, 196 k-points, 1 k-point for the optics, 19 empty bands): 20 s on 4 vCPUs (Intel Xeon).", "Together these used 15 vCPU-minutes."]}}